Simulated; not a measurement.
{"material": "amorphous Ge₂₇In₁₅Te₅₈", "nominal_atomic_percent": {"Ge": 27.0, "In": 15.0, "Te": 58.0}, "how_its_cells_were_made": "A learned potential (a NEP) cooled 6 melts of about 100 atoms (starting temperature 1200 K) at 0.7 to 2.1 K/ps, under 0.3 GPa, and another, PET-MAD, annealed them. VASP, in r²SCAN+rVV10 without spin, then relaxed each glass's atoms and volume at 0 K. The melts were cooled under a load, which was chosen to bring six trial glasses near their measured densities. So fast a quench leaves more disorder than a real glass has, and the composition may really crystallise or unmix.", "cell": "Number 2 of 6. One cell's values scatter about the glass's.", "atoms_in_the_cell": {"Ge": 28, "In": 16, "Te": 60}, "structure": {"method": "A learned potential's quench, last relaxed in r²SCAN+rVV10 by our DFT code.", "cubic_cell_side_angstrom": 15.092, "positions_angstrom": {"Ge": [[13.42, 6.07, 9.82], [11.33, 3.92, 12.35], [14.68, 12.84, 10.96], [10.24, 1.74, 3.82], [7.71, 10.03, 7.46], [12.43, 13.86, 11.04], [4.26, 11.76, 5.01], [9.84, 8.81, 2.84], [3.93, 5.98, 12.56], [5.01, 5.12, 10.41], [14.52, 2.11, 2.42], [0.22, 7.36, 6.94], [7.81, 5.16, 12.9], [12.47, 13.67, 7.52], [7.84, 0.95, 13.59], [1.56, 0.42, 9.13], [3.56, 3.4, 9.25], [11.48, 8.27, 7.12], [6.84, 7.88, 6.33], [7.95, 11.88, 4.23], [0.16, 13.35, 2.76], [5.1, 3.93, 5.54], [1.26, 5.77, 1.01], [11.23, 0.05, 12.77], [1.18, 10.91, 0.0], [1.11, 1.72, 0.6], [8.58, 13.73, 9.83], [1.06, 2.41, 12.81]], "In": [[8.49, 12.15, 13.86], [6.31, 1.21, 7.27], [4.79, 3.2, 0.11], [10.8, 8.15, 12.07], [15.01, 9.19, 3.31], [2.69, 0.66, 4.49], [4.63, 14.63, 14.25], [1.72, 9.42, 10.59], [3.66, 7.59, 3.9], [4.99, 10.84, 0.96], [10.07, 5.14, 5.2], [12.11, 6.53, 1.32], [12.37, 10.82, 0.39], [5.13, 9.42, 10.11], [10.57, 2.12, 8.52], [13.87, 14.66, 5.03]], "Te": [[6.52, 12.29, 6.58], [14.81, 10.54, 12.2], [8.83, 3.81, 3.09], [4.96, 7.06, 8.53], [11.67, 7.3, 4.12], [4.23, 9.1, 6.17], [14.11, 8.55, 0.69], [4.47, 0.88, 9.38], [3.28, 11.35, 9.34], [7.78, 10.29, 10.09], [3.42, 12.07, 13.99], [5.78, 5.79, 14.56], [8.14, 7.42, 11.61], [5.52, 5.52, 3.56], [13.44, 5.59, 7.11], [13.0, 0.71, 9.23], [11.01, 10.95, 12.98], [2.83, 4.04, 6.82], [8.87, 0.02, 7.44], [13.34, 10.66, 5.04], [14.33, 12.94, 0.2], [7.4, 9.12, 3.81], [14.97, 12.86, 8.32], [10.6, 4.69, 9.8], [1.8, 11.24, 2.77], [10.98, 12.32, 9.54], [2.45, 13.54, 6.09], [13.94, 4.35, 1.09], [0.95, 6.72, 4.31], [3.48, 8.45, 1.25], [9.65, 7.53, 0.55], [6.94, 3.95, 7.34], [6.27, 0.99, 1.01], [10.89, 11.25, 2.7], [1.43, 14.52, 11.7], [2.66, 3.55, 1.91], [5.43, 1.47, 4.55], [3.83, 8.62, 12.55], [6.9, 3.47, 11.15], [7.38, 9.94, 15.0], [12.84, 1.96, 13.42], [12.34, 8.61, 9.74], [9.37, 6.58, 7.53], [12.56, 6.16, 13.13], [2.33, 14.75, 1.82], [9.48, 3.67, 14.25], [6.59, 13.68, 12.35], [1.05, 3.07, 9.97], [5.67, 12.85, 2.84], [1.47, 5.3, 13.35], [0.39, 2.29, 4.87], [11.63, 2.79, 5.86], [0.02, 9.95, 7.14], [3.76, 1.95, 12.87], [8.84, 14.75, 3.57], [12.31, 0.71, 2.44], [9.42, 0.95, 11.11], [10.08, 10.63, 6.61], [1.21, 6.9, 9.4], [9.84, 14.49, 14.95]]}}, "density": {"method": "The volume that VASP's r²SCAN+rVV10 gave after the learned potential's quench.", "known_error": "It was about 4% under the measured density in 32 chalcogenide glasses and films.", "g_per_cm3": 5.57}, "thermal_conductivity": {"method": "Calculated by the harmonic theory of Allen and Feldman, in r²SCAN+rVV10 without spin, by our plane-wave PAW DFT code. That relaxed the cell's atoms again at its volume, to 0.003 eV/Å, and found its force constants by perturbation theory, at 300 eV and Γ. They were interpolated to 4×4×4 wavevectors, with the long-ranged forces of the Born charges. A mode's diffusivity sums its couplings to the others by the heat flux, and we gave that sum's delta function a Gaussian's standard deviation of 0.3 meV, which is four spacings of the lower half of the modes. The modes have Bose–Einstein statistics, and the structure is frozen at every temperature. Anharmonicity, the long free paths of sound waves, any electrons' heat and a film's interfaces are left out.", "known_error": "It usually reads low, and it failed its check on changes. For about 35 chalcogenide glasses and films at room temperature, it gave a median of about 0.75 of the measured value, and 0.6 to 1.15 for eight in ten. Most bulk selenides read about 0.7, as did Ge₂Sb₂Te₅, the best-measured film, while one laboratory's films and two Te-rich glasses mostly read high. It followed the changes among bulk Ge–Ga–Se glasses, but among like tellurides it did worse than assuming none. Other temperatures are unchecked, and many such glasses soften or crystallise below 600 K.", "at_300_k_w_per_m_k": 0.151, "along_x_y_and_z_at_300_k_w_per_m_k": [0.157, 0.15, 0.147], "by_temperature_w_per_m_k": {"100 K": 0.141, "150 K": 0.147, "200 K": 0.15, "250 K": 0.151, "300 K": 0.151, "400 K": 0.152, "500 K": 0.152, "600 K": 0.153}}, "dielectric_response": {"method": "Perturbation theory in r²SCAN+rVV10 by our DFT code, on one shifted k-point, with the ions' part from the harmonic modes at Γ. One soft mode can dominate that part in a cell.", "known_error": "These weren't checked against measurements, and defect levels in a quenched cell's gap can inflate them. In 99 chalcogenide cells the electronic constant was a median 6% above that of a method in VASP, and the static one 9%. In this cell, the program warned that the k-points may be too few for this response.", "electronic_dielectric_constant": 17.4, "static_dielectric_constant": 35.6, "mean_born_charges_e": {"Ge": 2.21, "In": 2.97, "Te": -1.82}}, "notes_on_the_results": {"remarks": ["3 of the 6 melts showed Bragg peaks at first, and ended amorphous only when cooled again, faster."]}, "run_times": ["r²SCAN+rVV10 relaxation, perturbation theory with a field and Allen–Feldman sums in our DFT code (104 atoms): 3,315 s on 16 vCPUs (AMD EPYC)."]}